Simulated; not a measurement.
{"material": "amorphous Tb₂O₃ on 4H-SiC", "family": "amorphous insulators on GaN and silicon carbide", "design": {"channel": "4H-SiC", "host": "Tb", "guest": null, "share": 0.1, "nitrogen": 0}, "what": "one cell of amorphous Tb₂O₃", "formula": "Tb38O57", "method": "Quenched from the melt with the learned potential PET-MAD, which also gave the vibrations, and relaxed with its cell in r²SCAN (our DFT code). The gap with vibrations is from one snapshot, so its difference from the gap at rest is noisy. A gap is at Γ. It passes over one filled level for every 20 anions, and up to as many empty ones that are spread over fewer than ten atoms. The optical permittivity is from r²SCAN in VASP.", "check_against_measurements": {"summary": "Barriers for holes were compared with 18 photoemission values from three groups, mostly of simple oxides on GaN. A change of insulator within one group's values was 0.63 eV off, against 1.03 eV for predicting no change, but among the metal oxides alone it was hardly better than predicting no change. Barriers for electrons failed the same check (1.6 eV off, no better than no change), and oxynitrides, the interface's own dipole and the other properties are unchecked.", "properties": {"barrier for holes": {"bar": "missed, with an error in a change of 0.63 eV, where 0.5 was allowed and predicting no change gives 1.03", "least_change_taken_as_resolved": "0.65 eV"}}, "failed": {"barrier for electrons": "an error in a change of 1.63 eV, against a bar of 0.50 and 1.60 for predicting no change"}}, "known_limit": "Against 12 measured cases on GaN and SiC, ten of this method's conduction edges were within about 0.8 eV, as often high as low. MgO's was about 3 eV too low, and that of an oxide of Al and Ti 1.5 eV too high. So a change in the barrier for electrons between insulators was no better than predicting none. Where our DFT code holds a lanthanide's 4f shell in the core, it uses pslibrary's PAW files with an added f projector. That projector was set by agreement with VASP, so a repeat in VASP isn't wholly independent.", "caveats": ["The learned potential treated Tb as Y. DFT has Tb with its 4f shell in the core, so the edges leave out any 4f levels.", "By our own rule, a cell is partly crystallised if its cations' strongest Bragg peak is over half a perfect crystal's. Glassy ones have 0.15 to 0.4 of it, and some lie between.", "The hybrid's gaps of these glasses can miss those of real films by about 2 eV either way. Silica's is 9.9 eV against a measured 8.9 (Afanas'ev and Stesmans, 2000), and MgO's barriers on GaN are 2.3 eV for holes and 0.1 for electrons, against a measured 1.2 and 2.8 (Supardan and colleagues, 2019)."], "quench_ps": 13.8, "partly_crystallised": true, "density_g_cm3": 7.577, "optical_permittivity_zz": 3.799, "gap_ev": {"r2scan": 3.553, "hse06": 4.543, "dielectric_dependent_pbe0": 5.388, "dielectric_dependent_pbe0_with_vibrations": 5.131}, "cations": {"Tb": {"anions_around": 5.842, "median_bond_angstrom": 2.284}}, "largest_force_left_ev_angstrom": 0.026, "structure_from_learned_potential": {"lattice_angstrom": [[11.417, 0.0, 0.0], [0.0, 11.417, 0.0], [0.0, 0.0, 11.417]], "sites_fractional": [["Tb", 0.1804, 0.3962, 0.0853], ["Tb", 0.8994, 0.5184, 0.0969], ["O", 0.6347, 0.0699, 0.1337], ["Tb", 0.3983, 0.506, 0.3341], ["O", 0.2321, 0.0963, 0.4656], ["O", 0.8516, 0.3479, 0.9455], ["O", 0.4022, 0.2025, 0.9455], ["Tb", 0.9017, 0.978, 0.7963], ["O", 0.8222, 0.8914, 0.3881], ["Tb", 0.8085, 0.7112, 0.3161], ["O", 0.7309, 0.5624, 0.2111], ["O", 0.4759, 0.6315, 0.2039], ["Tb", 0.5666, 0.1294, 0.2947], ["O", 0.0969, 0.9737, 0.2172], ["O", 0.9549, 0.1511, 0.4537], ["O", 0.4735, 0.7051, 0.6814], ["O", 0.7631, 0.8504, 0.8718], ["O", 0.0921, 0.3667, 0.4838], ["O", 0.0858, 0.0672, 0.7542], ["Tb", 0.6102, 0.6082, 0.5824], ["Tb", 0.3148, 0.7282, 0.5815], ["O", 0.6325, 0.2333, 0.4409], ["Tb", 0.1818, 0.9036, 0.823], ["O", 0.6303, 0.254, 0.9401], ["Tb", 0.9259, 0.477, 0.5679], ["O", 0.9259, 0.2928, 0.6712], ["Tb", 0.6952, 0.4055, 0.3183], ["O", 0.7824, 0.5916, 0.9456], ["O", 0.4002, 0.1728, 0.6811], ["Tb", 0.769, 0.223, 0.0748], ["Tb", 0.0861, 0.1879, 0.5874], ["Tb", 0.2605, 0.9087, 0.2812], ["Tb", 0.4147, 0.5745, 0.8286], ["Tb", 0.9509, 0.0092, 0.332], ["O", 0.9023, 0.1307, 0.2008], ["O", 0.3532, 0.3452, 0.4547], ["O", 0.5541, 0.9774, 0.6685], ["Tb", 0.4823, 0.3459, 0.0456], ["O", 0.7534, 0.5225, 0.6788], ["O", 0.2444, 0.5955, 0.7118], ["O", 0.2461, 0.7545, 0.9177], ["Tb", 0.9761, 0.3036, 0.3143], ["Tb", 0.7235, 0.9362, 0.0383], ["Tb", 0.7039, 0.4039, 0.8374], ["O", 0.1717, 0.3151, 0.7181], ["O", 0.1276, 0.2327, 0.2039], ["O", 0.652, 0.2675, 0.6948], ["Tb", 0.3371, 0.7023, 0.0775], ["O", 0.5561, 0.9772, 0.412], ["O", 0.3063, 0.515, 0.9829], ["O", 0.0103, 0.8024, 0.8072], ["O", 0.3826, 0.1022, 0.236], ["O", 0.4009, 0.8731, 0.1561], ["Tb", 0.2444, 0.4407, 0.588], ["Tb", 0.5745, 0.8341, 0.7967], ["Tb", 0.8392, 0.6796, 0.7866], ["O", 0.4989, 0.7186, 0.9409], ["O", 0.3619, 0.8427, 0.4314], ["O", 0.3434, 0.3773, 0.2003], ["O", 0.5584, 0.4803, 0.4397], ["O", 0.4558, 0.4639, 0.6744], ["Tb", 0.2489, 0.1836, 0.8335], ["Tb", 0.1212, 0.6273, 0.8545], ["Tb", 0.0058, 0.3591, 0.8364], ["Tb", 0.628, 0.6338, 0.0625], ["Tb", 0.4169, 0.0328, 0.0498], ["O", 0.0538, 0.4986, 0.9747], ["O", 0.8422, 0.3582, 0.1921], ["O", 0.6778, 0.8004, 0.1658], ["O", 0.8771, 0.0569, 0.9726], ["O", 0.9512, 0.6798, 0.1967], ["O", 0.0639, 0.462, 0.223], ["O", 0.6384, 0.7287, 0.4326], ["O", 0.7097, 0.7613, 0.6662], ["Tb", 0.6955, 0.9051, 0.536], ["Tb", 0.0599, 0.1018, 0.0762], ["Tb", 0.2707, 0.2277, 0.3256], ["Tb", 0.5296, 0.8101, 0.2996], ["O", 0.555, 0.9818, 0.9246], ["O", 0.8095, 0.03, 0.6403], ["O", 0.2625, 0.586, 0.4512], ["O", 0.1214, 0.256, 0.9598], ["O", 0.9875, 0.5411, 0.7426], ["O", 0.9375, 0.6234, 0.4428], ["Tb", 0.5516, 0.1382, 0.802], ["Tb", 0.7899, 0.2099, 0.5643], ["O", 0.5571, 0.484, 0.9389], ["Tb", 0.0876, 0.621, 0.3169], ["O", 0.8343, 0.3677, 0.4428], ["Tb", 0.393, 0.0092, 0.5565], ["Tb", 0.5087, 0.3184, 0.5682], ["O", 0.2882, 0.8964, 0.6695], ["O", 0.2209, 0.7272, 0.229], ["O", 0.6, 0.3014, 0.1897], ["O", 0.2334, 0.0253, 0.9651]]}, "structure_after_r2scan": {"lattice_angstrom": [[11.743, 0.123, 0.218], [0.123, 11.779, -0.097], [0.218, -0.097, 11.02]], "sites_fractional": [["Tb", 0.1853, 0.4051, 0.0792], ["Tb", 0.8891, 0.5164, 0.0861], ["O", 0.7346, 0.0595, 0.1996], ["Tb", 0.395, 0.5131, 0.342], ["O", 0.247, 0.087, 0.4465], ["O", 0.8499, 0.3562, 0.9333], ["O", 0.4097, 0.1931, 0.9313], ["Tb", 0.8929, 0.9758, 0.7894], ["O", 0.8234, 0.8855, 0.3947], ["Tb", 0.7952, 0.713, 0.3146], ["O", 0.7199, 0.562, 0.2177], ["O", 0.4576, 0.6481, 0.2151], ["Tb", 0.5867, 0.1266, 0.298], ["O", 0.0842, 0.984, 0.2168], ["O", 0.9452, 0.1396, 0.437], ["O", 0.479, 0.6993, 0.6881], ["O", 0.7626, 0.8469, 0.8756], ["O", 0.0893, 0.3509, 0.4664], ["O", 0.0693, 0.0597, 0.7406], ["Tb", 0.6224, 0.6056, 0.5895], ["Tb", 0.3225, 0.7232, 0.5907], ["O", 0.6292, 0.238, 0.4445], ["Tb", 0.1618, 0.9034, 0.8185], ["O", 0.6377, 0.2431, 0.9415], ["Tb", 0.9193, 0.4696, 0.5639], ["O", 0.9284, 0.2835, 0.6614], ["Tb", 0.6969, 0.4025, 0.3198], ["O", 0.7668, 0.5932, 0.9455], ["O", 0.4164, 0.1716, 0.6719], ["Tb", 0.7872, 0.2251, 0.0668], ["Tb", 0.0792, 0.1769, 0.5715], ["Tb", 0.2305, 0.91, 0.3075], ["Tb", 0.4249, 0.5699, 0.8394], ["Tb", 0.9103, 0.0193, 0.2942], ["O", 0.9368, 0.1663, 0.1738], ["O", 0.3499, 0.3581, 0.468], ["O", 0.5408, 0.9628, 0.6825], ["Tb", 0.4916, 0.3137, 0.0613], ["O", 0.7748, 0.5276, 0.6848], ["O", 0.2716, 0.5795, 0.7183], ["O", 0.2263, 0.7675, 0.9252], ["Tb", 0.982, 0.3051, 0.3024], ["Tb", 0.7189, 0.9372, 0.0456], ["Tb", 0.6897, 0.4061, 0.8359], ["O", 0.1745, 0.2926, 0.6969], ["O", 0.1548, 0.2399, 0.1989], ["O", 0.6534, 0.2657, 0.6954], ["Tb", 0.3195, 0.7166, 0.0845], ["O", 0.5483, 0.9799, 0.4184], ["O", 0.2802, 0.546, 0.9833], ["O", 0.0043, 0.7922, 0.7966], ["O", 0.4214, 0.1465, 0.2022], ["O", 0.3726, 0.8913, 0.1742], ["Tb", 0.2064, 0.4453, 0.5841], ["Tb", 0.5737, 0.828, 0.8093], ["Tb", 0.8388, 0.6865, 0.7919], ["O", 0.4872, 0.7168, 0.9504], ["O", 0.3594, 0.8394, 0.4381], ["O", 0.3479, 0.3906, 0.1992], ["O", 0.5537, 0.4834, 0.4454], ["O", 0.5343, 0.4683, 0.7101], ["Tb", 0.2614, 0.1771, 0.8151], ["Tb", 0.134, 0.6201, 0.8557], ["Tb", 0.0128, 0.353, 0.8268], ["Tb", 0.6133, 0.6288, 0.0745], ["Tb", 0.3968, 0.0313, 0.045], ["O", 0.0473, 0.4943, 0.9638], ["O", 0.8433, 0.3672, 0.1887], ["O", 0.6638, 0.7993, 0.1677], ["O", 0.8614, 0.0542, 0.9642], ["O", 0.9389, 0.6764, 0.1865], ["O", 0.0604, 0.4647, 0.2164], ["O", 0.6277, 0.7356, 0.4375], ["O", 0.7091, 0.759, 0.6715], ["Tb", 0.6878, 0.9017, 0.5384], ["Tb", 0.0864, 0.115, 0.0731], ["Tb", 0.2888, 0.2379, 0.3254], ["Tb", 0.5124, 0.8132, 0.3072], ["O", 0.56, 0.9831, 0.951], ["O", 0.7797, 0.0344, 0.6519], ["O", 0.2519, 0.5907, 0.4546], ["O", 0.1384, 0.2646, 0.9484], ["O", 0.0433, 0.511, 0.7072], ["O", 0.9173, 0.6155, 0.4394], ["Tb", 0.5643, 0.1308, 0.7974], ["Tb", 0.7893, 0.2068, 0.5622], ["O", 0.5454, 0.4724, 0.971], ["Tb", 0.0682, 0.6239, 0.3112], ["O", 0.8328, 0.3586, 0.44], ["Tb", 0.3958, 0.0033, 0.5567], ["Tb", 0.5091, 0.3281, 0.5771], ["O", 0.2836, 0.892, 0.6721], ["O", 0.1966, 0.7404, 0.2407], ["O", 0.6231, 0.2852, 0.1901], ["O", 0.2335, 0.0304, 0.9478]]}, "run_times": ["r²SCAN and HSE06 on the channel's crystal in our DFT code (8 atoms): 8 s on 16 vCPUs (Intel Xeon).", "melt, quench and vibrations of the glass with PET-MAD, 6 runs (95 atoms): 2,027 to 2,539 s each on 4 vCPUs (AMD EPYC).", "r²SCAN relaxation of the glass in our DFT code, 6 runs (95 atoms): 109 to 561 s each on 16 vCPUs (AMD EPYC, Intel Xeon).", "levels of the glass in our DFT code, once with HSE06 and twice with dielectric-dependent PBE0, 6 runs (95 atoms): 208 to 405 s each on 16 vCPUs (AMD EPYC).", "melt and quench of the insulator on the channel with PET-MAD, 10 runs (270 atoms): 824 to 5,492 s each on 16 vCPUs (AMD EPYC, Intel Xeon).", "r²SCAN relaxation of the stack in our DFT code, 10 runs (366 atoms): 248 to 428 s each on 16 vCPUs (AMD EPYC, Intel Xeon)."]}